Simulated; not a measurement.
{"formula": "C6H14N8O2", "space_group": "C2/c", "property": "effective masses", "method": {"name": "r²SCAN+rVV10 without spin–orbit coupling or phonons, as the bare bands' conductivity masses, averaged over each edge's carriers at 300 K", "program": "The DFT code and BoltzTraP2 26.3.1"}, "notes": ["A carrier's mass is the harmonic mean over directions.", "The distance to the next band is the least at one k-point, among the states within 0.1 eV of the edge.", "Coordinates of k are in the reciprocal axes of the conventional cell.", "The remaining notes are on the crystal's structure and ground state.", "In a crystal of molecules, the gap in r²SCAN+rVV10 was typically 35 to 45% narrower than by G₀W₀ in our tests."], "caution": "Some of these results are doubtful; see the notes after them.", "structure": {"cell": {"a": 6.575, "b": 11.485, "c": 13.957, "beta": 101.18}, "sites": [["C", "8f", 0.2128, 0.1604, 0.3806], ["C", "8f", 0.2226, 0.0352, 0.3575], ["C", "8f", 0.2526, 0.3152, 0.5101], ["H", "8f", 0.0616, 0.1948, 0.3446], ["H", "8f", 0.1063, 0.355, 0.4742], ["H", "8f", 0.1247, 0.1438, 0.5211], ["H", "8f", 0.1726, 0.2936, 0.6523], ["H", "8f", 0.2109, 0.3089, 0.8859], ["H", "8f", 0.235, 0.4641, 0.7934], ["H", "8f", 0.2546, 0.0807, 0.0453], ["O", "8f", 0.1999, 0.3941, 0.8864], ["N", "8f", 0.2082, 0.0543, 0.9157], ["N", "8f", 0.2249, 0.1509, 0.8627], ["N", "8f", 0.2469, 0.0081, 0.7712], ["N", "8f", 0.2482, 0.1242, 0.7757]], "relaxed_in": "r²SCAN+rVV10", "starting_structure": "a measured one from the Crystallography Open Database"}, "values": {"electron_mass_mₑ": 8.7, "electron_masses_by_direction_mₑ": {"along a": 3.5, "normal to the ab plane": 35, "along b": 40}, "electron_density_of_states_mass_mₑ": 10, "effective_density_of_conduction_states_at_300_K_per_cm3": 8.4e+20, "conduction_bottom_at": "near k = (0.54, 0, −0.56)", "distance_to_the_next_conduction_band_eV": 0.0, "hole_mass_mₑ": 9.8, "hole_masses_by_direction_mₑ": {"along b": 5.6, "at 17° from the normal to the bc plane": 13, "at 17° from c": 20}, "hole_density_of_states_mass_mₑ": 11, "effective_density_of_valence_states_at_300_K_per_cm3": 9.4e+20, "valence_top_at": "near k = (0.2, 0, 0.17)", "distance_to_the_next_valence_band_eV": 0.0}, "ground_state": {"method": "r²SCAN+rVV10", "program": "dft", "energy_above_hull_meV_per_atom": 208, "magnetic_order": "none"}, "notes_on_the_results": {"notes": ["HSE06 puts the valence top at Γ, so the holes' masses may differ from these.", "The remaining notes are on the crystal's structure and ground state.", "Its volume ends 8% smaller than in the measured structure from which it began. The calculation leaves out thermal and zero-point expansion."], "on_the_method": {"known_error": "We have no test on crystals of molecules or on bands as narrow as its electrons' and holes', whose masses depend strongly on the functional, and whose real carriers often hop as small polarons."}}, "run_times": {"this_property": ["r²SCAN+rVV10 single point with band energies, 6 runs (60 atoms, 24 k-points): from 8 s (bands at 2 k-points) to 52 s (bands at 320 k-points) on 16 vCPUs (AMD EPYC), summing to 2.5 min.", "BoltzTraP2, band interpolation and Boltzmann transport (60 atoms, 14 bands, 270 irreducible k-points): 9 s on 4 vCPUs (AMD EPYC).", "Together these used 41 vCPU-minutes."]}}